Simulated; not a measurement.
{"material": "amorphous Ba₀.₉Hf₀.₁O₁.₁ on Ge", "family": "amorphous insulators on silicon, germanium and other cubic channels", "design": {"channel": "Ge", "host": "Ba", "guest": "Hf", "share": 0.1, "nitrogen": 0}, "what": "one periodic stack of amorphous Ba₀.₉Hf₀.₁O₁.₁ and Ge(001), with two interfaces", "formula": "Ba47Hf5Ge88O73", "method": "A stack is periodic, with two abrupt interfaces on Ge(001), and has no native oxide, interlayer, hydrogen or fixed charge. The insulator has just enough extra anions to take the electrons of the faces' cut bonds. The insulator was melted and quenched between the faces by the learned potential PET-MAD, with every mass set to 25 u, under restraints that keep the channel whole, its back bonds free of anions, the anions apart and the film unpolarised. Then r²SCAN relaxed it for up to about eight steps at one k-point, with the channel's inner planes held, and lined up the two sides by the potentials at their atoms. The insulator's edges are medians over 6 cells of the glass alone, which PET-MAD quenched and r²SCAN relaxed. They are from PBE0 with 1/ε∞ of exact exchange, in one snapshot of PET-MAD's zero-point and 300 K vibrations. The channel's edges are HSE06's at r²SCAN's lattice, with the valence edge raised as spin–orbit coupling raises r²SCAN's. The code is our DFT code, but for the channel's lattice and spin–orbit shift and the glass's ε∞, which are VASP's.", "check_against_measurements": {"summary": "This method failed its check, against internal photoemission from one group on 12 channels and photoemission from seven groups on silicon. Between channels, a change in the insulator's conduction edge over the channel's valence edge was 0.68 eV off (root mean square), where 0.5 was allowed and predicting no change gives 0.70. A change of insulator was 0.69 eV off for electrons, against 0.64, and 0.87 for holes, against 0.92. Without silica, both were about twice as far off as predicting no change. Against internal photoemission, the conduction edges of insulators other than silica lay 0.5 eV too low on silicon, on average, and 0.5 eV too high on germanium. Barriers for holes were 0.7 eV too high on average, and Al₂O₃'s and HfO₂'s on silicon 0.9 to 2.3 eV too high. Nine of the alloy channels weren't compared, SiGe among them. The channel's gap, which the barrier for electrons subtracts, is unchecked, as are the density, the permittivity and the bonds.", "properties": {}}, "caveats": ["The potential feels no long-range field, and it sets where the ions near the interface end up, and so the interface's dipole. Melting eight pairs again in r²SCAN moved their mean barriers by up to 0.7 eV, and the standard errors leave that out.", "A stack has a gap if r²SCAN gives it over 0.3 eV at its one k-point. The others are averaged in, and the mean is unsound if they are the majority.", "By our own rule, a cell is partly crystallised if its cations' strongest Bragg peak is over half a perfect crystal's. Glassy ones have 0.15 to 0.4 of it, and some lie between.", "The hybrid's gaps of these glasses can miss those of real films by about 2 eV either way. Silica's is 9.9 eV against a measured 8.9 (Afanas'ev and Stesmans, 2000)."], "this_stack": {"electron_barrier_ev": 1.752, "hole_barrier_ev": 1.733, "r2scan_gap_at_one_k_point_ev": 0.971}, "mean_of_all_stacks": {"electron_barrier_ev": 1.924, "hole_barrier_ev": 1.56, "percent_with_a_gap": 90.0}, "partly_crystallised": false, "strongest_bragg_peak_of_the_cations": 0.165, "mean_atom_of_the_channel_faces": {"bonds_to_insulator_anions": 2.0, "bonds_to_insulator_cations": 0.0, "bonds_along_the_face": 0.0, "share_with_under_four_bonds": 0.0}, "largest_force_left_ev_angstrom": 0.588, "quench_ps": 13.8, "structure_from_learned_potential": {"lattice_angstrom": [[11.361, 0.0, 0.0], [0.0, 11.361, 0.0], [0.0, 0.0, 38.131]], "sites_fractional": [["Ge", 0.9901, 0.9823, 0.3737], ["Ge", 0.2792, 0.2683, 0.3713], ["Ge", 0.035, 0.5103, 0.3752], ["Ge", 0.2373, 0.7337, 0.3729], ["Ge", 0.5325, 0.0213, 0.3776], ["Ge", 0.7304, 0.2446, 0.3694], ["Ge", 0.49, 0.4897, 0.3726], ["Ge", 0.7794, 0.7687, 0.3751], ["Ge", 0.1339, 0.374, 0.3348], ["Ge", 0.3866, 0.1184, 0.3375], ["Ge", 0.1262, 0.8725, 0.3359], ["Ge", 0.3775, 0.6274, 0.3359], ["Ge", 0.6207, 0.379, 0.3332], ["Ge", 0.8769, 0.1249, 0.3369], ["Ge", 0.6333, 0.8772, 0.3384], ["Ge", 0.8832, 0.6214, 0.3388], ["Ge", 0.0007, 0.2498, 0.2993], ["Ge", 0.252, 0.0008, 0.2998], ["Ge", 0.0007, 0.7482, 0.2988], ["Ge", 0.2543, 0.5031, 0.2978], ["Ge", 0.4983, 0.249, 0.2977], ["Ge", 0.7526, 0.0015, 0.2988], ["Ge", 0.5043, 0.7544, 0.3001], ["Ge", 0.7539, 0.5034, 0.2994], ["Ge", 0.125, 0.125, 0.2607], ["Ge", 0.375, 0.375, 0.2607], ["Ge", 0.125, 0.625, 0.2607], ["Ge", 0.375, 0.875, 0.2607], ["Ge", 0.625, 0.125, 0.2607], ["Ge", 0.875, 0.375, 0.2607], ["Ge", 0.625, 0.625, 0.2607], ["Ge", 0.875, 0.875, 0.2607], ["Ge", 0.0, 0.0, 0.2235], ["Ge", 0.25, 0.25, 0.2235], ["Ge", 0.0, 0.5, 0.2235], ["Ge", 0.25, 0.75, 0.2235], ["Ge", 0.5, 0.0, 0.2235], ["Ge", 0.75, 0.25, 0.2235], ["Ge", 0.5, 0.5, 0.2235], ["Ge", 0.75, 0.75, 0.2235], ["Ge", 0.125, 0.375, 0.1862], ["Ge", 0.375, 0.125, 0.1862], ["Ge", 0.125, 0.875, 0.1862], ["Ge", 0.375, 0.625, 0.1862], ["Ge", 0.625, 0.375, 0.1862], ["Ge", 0.875, 0.125, 0.1862], ["Ge", 0.625, 0.875, 0.1862], ["Ge", 0.875, 0.625, 0.1862], ["Ge", 0.0, 0.25, 0.149], ["Ge", 0.25, 0.0, 0.149], ["Ge", 0.0, 0.75, 0.149], ["Ge", 0.25, 0.5, 0.149], ["Ge", 0.5, 0.25, 0.149], ["Ge", 0.75, 0.0, 0.149], ["Ge", 0.5, 0.75, 0.149], ["Ge", 0.75, 0.5, 0.149], ["Ge", 0.125, 0.125, 0.1117], ["Ge", 0.375, 0.375, 0.1117], ["Ge", 0.125, 0.625, 0.1117], ["Ge", 0.375, 0.875, 0.1117], ["Ge", 0.625, 0.125, 0.1117], ["Ge", 0.875, 0.375, 0.1117], ["Ge", 0.625, 0.625, 0.1117], ["Ge", 0.875, 0.875, 0.1117], ["Ge", 0.0009, 0.9987, 0.073], ["Ge", 0.2485, 0.2529, 0.0727], ["Ge", 0.9984, 0.5038, 0.0738], ["Ge", 0.2463, 0.7554, 0.0735], ["Ge", 0.4952, 0.005, 0.0736], ["Ge", 0.7443, 0.2543, 0.0743], ["Ge", 0.4931, 0.5069, 0.0727], ["Ge", 0.7462, 0.7551, 0.073], ["Ge", 0.1259, 0.3828, 0.0358], ["Ge", 0.3697, 0.1275, 0.0343], ["Ge", 0.1284, 0.8808, 0.0335], ["Ge", 0.3704, 0.6379, 0.0346], ["Ge", 0.6163, 0.3794, 0.0363], ["Ge", 0.8706, 0.1257, 0.0387], ["Ge", 0.6181, 0.881, 0.0359], ["Ge", 0.8774, 0.6349, 0.0364], ["Ge", 0.9779, 0.2677, 0.0034], ["Ge", 0.2635, 0.9925, 0.9935], ["Ge", 0.0173, 0.7403, 0.9967], ["Ge", 0.2281, 0.53, 0.9976], ["Ge", 0.5086, 0.2397, 0.9974], ["Ge", 0.7299, 0.0237, 0.0005], ["Ge", 0.4753, 0.7837, 0.9965], ["Ge", 0.7631, 0.4914, 0.0029], ["O", 0.3875, 0.279, 0.6432], ["O", 0.7719, 0.9829, 0.9578], ["O", 0.8765, 0.8847, 0.3907], ["O", 0.2902, 0.7801, 0.413], ["Ba", 0.0304, 0.5852, 0.649], ["O", 0.0238, 0.6808, 0.5071], ["Ba", 0.8733, 0.8182, 0.4705], ["Ba", 0.2014, 0.6483, 0.4648], ["O", 0.0851, 0.802, 0.8564], ["O", 0.0054, 0.7559, 0.7848], ["O", 0.0798, 0.4103, 0.8977], ["O", 0.784, 0.3168, 0.4062], ["O", 0.8587, 0.3689, 0.7978], ["O", 0.8222, 0.0304, 0.4987], ["Ba", 0.3493, 0.4606, 0.8467], ["O", 0.6997, 0.9393, 0.8727], ["Ba", 0.5491, 0.81, 0.6412], ["Ba", 0.3811, 0.8335, 0.5478], ["O", 0.6548, 0.3814, 0.5891], ["O", 0.8692, 0.3778, 0.9924], ["O", 0.951, 0.8837, 0.5618], ["O", 0.9443, 0.6046, 0.5841], ["O", 0.1838, 0.7468, 0.575], ["Ba", 0.2188, 0.2795, 0.9348], ["Ba", 0.4548, 0.486, 0.6047], ["O", 0.7883, 0.1048, 0.6039], ["O", 0.5141, 0.9136, 0.7906], ["Ba", 0.873, 0.3788, 0.9238], ["Ba", 0.0454, 0.9014, 0.7321], ["Ba", 0.3019, 0.7268, 0.6875], ["Hf", 0.1526, 0.7322, 0.8131], ["O", 0.2297, 0.2289, 0.4146], ["O", 0.4742, 0.5769, 0.6677], ["Ba", 0.4616, 0.3594, 0.4542], ["O", 0.0173, 0.2462, 0.4742], ["O", 0.554, 0.1897, 0.7376], ["Ba", 0.7254, 0.2493, 0.5332], ["O", 0.7303, 0.7799, 0.69], ["O", 0.7437, 0.7121, 0.416], ["Ba", 0.5053, 0.5128, 0.939], ["Ba", 0.3752, 0.0662, 0.6873], ["O", 0.6993, 0.6677, 0.8067], ["O", 0.7059, 0.7327, 0.4967], ["O", 0.728, 0.5315, 0.9597], ["O", 0.3755, 0.8918, 0.9792], ["O", 0.6015, 0.0165, 0.6653], ["O", 0.234, 0.4152, 0.4747], ["O", 0.4282, 0.86, 0.7235], ["Ba", 0.3734, 0.213, 0.7794], ["O", 0.2514, 0.0152, 0.7661], ["O", 0.9694, 0.7908, 0.9555], ["O", 0.2861, 0.4805, 0.958], ["O", 0.0424, 0.0314, 0.4139], ["Ba", 0.7582, 0.2779, 0.7418], ["O", 0.1154, 0.6268, 0.9802], ["Ba", 0.2008, 0.5036, 0.7579], ["Hf", 0.3544, 0.8794, 0.7716], ["Ba", 0.5387, 0.6299, 0.762], ["Ba", 0.0323, 0.0919, 0.5332], ["O", 0.5376, 0.7287, 0.9584], ["O", 0.5339, 0.059, 0.5552], ["Ba", 0.7152, 0.5739, 0.6752], ["Ba", 0.8605, 0.7979, 0.8399], ["Hf", 0.2268, 0.2576, 0.6204], ["O", 0.2372, 0.0521, 0.5025], ["O", 0.8929, 0.0833, 0.7136], ["Ba", 0.721, 0.9306, 0.5506], ["Hf", 0.1238, 0.3295, 0.4455], ["Ba", 0.3558, 0.181, 0.5379], ["O", 0.1598, 0.5631, 0.8234], ["O", 0.3657, 0.7503, 0.4899], ["O", 0.5394, 0.5279, 0.4148], ["O", 0.1782, 0.1322, 0.6585], ["O", 0.2034, 0.1302, 0.5842], ["O", 0.0085, 0.2244, 0.96], ["O", 0.1312, 0.6264, 0.3891], ["O", 0.7335, 0.2546, 0.8868], ["O", 0.4808, 0.9729, 0.4175], ["O", 0.2061, 0.0469, 0.9542], ["Ba", 0.1492, 0.9381, 0.6219], ["O", 0.9297, 0.4761, 0.6992], ["Ba", 0.8656, 0.5663, 0.7622], ["Ba", 0.0542, 0.327, 0.8394], ["O", 0.3061, 0.8258, 0.8227], ["Ba", 0.7506, 0.7531, 0.935], ["Ba", 0.5721, 0.1573, 0.6141], ["O", 0.2793, 0.3672, 0.5786], ["Ba", 0.7071, 0.589, 0.5479], ["O", 0.6351, 0.1363, 0.3907], ["Ba", 0.7996, 0.1244, 0.8416], ["Ba", 0.9866, 0.0156, 0.9324], ["Ba", 0.539, 0.7969, 0.8476], ["Ba", 0.7153, 0.4918, 0.8489], ["O", 0.5203, 0.5645, 0.8744], ["Hf", 0.0246, 0.7309, 0.557], ["O", 0.6275, 0.1379, 0.9868], ["O", 0.0938, 0.3639, 0.6346], ["Ba", 0.2582, 0.9949, 0.4416], ["O", 0.0008, 0.1021, 0.8655], ["O", 0.3965, 0.469, 0.7824], ["Ba", 0.8248, 0.9744, 0.6589], ["O", 0.0844, 0.7919, 0.6764], ["Ba", 0.7655, 0.4993, 0.4432], ["Ba", 0.6117, 0.1035, 0.9186], ["Ba", 0.0599, 0.2585, 0.6995], ["Ba", 0.853, 0.129, 0.4425], ["Ba", 0.4537, 0.3752, 0.7035], ["O", 0.8541, 0.6298, 0.8843], ["O", 0.4664, 0.2741, 0.9542], ["Ba", 0.0955, 0.4364, 0.5467], ["O", 0.5618, 0.7115, 0.5796], ["O", 0.3844, 0.3768, 0.3865], ["Ba", 0.5287, 0.76, 0.447], ["O", 0.2456, 0.7349, 0.7608], ["O", 0.2514, 0.3138, 0.7304], ["O", 0.9362, 0.2988, 0.5536], ["O", 0.3446, 0.889, 0.6458], ["O", 0.2658, 0.2396, 0.8411], ["Ba", 0.0737, 0.633, 0.905], ["Ba", 0.8691, 0.3055, 0.6136], ["Ba", 0.1989, 0.0224, 0.8503], ["O", 0.6643, 0.4865, 0.7317], ["O", 0.6422, 0.3931, 0.4884], ["O", 0.0234, 0.4449, 0.4182], ["Ba", 0.6365, 0.9591, 0.7316]]}, "structure_after_r2scan": {"lattice_angstrom": [[11.361, 0.0, 0.0], [0.0, 11.361, 0.0], [0.0, 0.0, 38.131]], "sites_fractional": [["Ge", 0.9856, 0.9815, 0.3702], ["Ge", 0.2773, 0.278, 0.3718], ["Ge", 0.0309, 0.5194, 0.3731], ["Ge", 0.2373, 0.7363, 0.3725], ["Ge", 0.5302, 0.0214, 0.3764], ["Ge", 0.7312, 0.2418, 0.3676], ["Ge", 0.4873, 0.4885, 0.3726], ["Ge", 0.7748, 0.7702, 0.3743], ["Ge", 0.1317, 0.3785, 0.3348], ["Ge", 0.3825, 0.1238, 0.3384], ["Ge", 0.1262, 0.8721, 0.3348], ["Ge", 0.3768, 0.6277, 0.336], ["Ge", 0.6193, 0.379, 0.3333], ["Ge", 0.8758, 0.1256, 0.3346], ["Ge", 0.6289, 0.8766, 0.3376], ["Ge", 0.8793, 0.6255, 0.3377], ["Ge", 0.002, 0.2511, 0.2983], ["Ge", 0.2524, 0.0024, 0.2992], ["Ge", 0.0005, 0.7481, 0.2978], ["Ge", 0.2541, 0.5038, 0.2974], ["Ge", 0.4972, 0.2491, 0.2975], ["Ge", 0.7504, 0.9997, 0.2979], ["Ge", 0.5031, 0.7529, 0.299], ["Ge", 0.7526, 0.5025, 0.2986], ["Ge", 0.125, 0.125, 0.2607], ["Ge", 0.375, 0.375, 0.2607], ["Ge", 0.125, 0.625, 0.2607], ["Ge", 0.375, 0.875, 0.2607], ["Ge", 0.625, 0.125, 0.2607], ["Ge", 0.875, 0.375, 0.2607], ["Ge", 0.625, 0.625, 0.2607], ["Ge", 0.875, 0.875, 0.2607], ["Ge", 0.0, 0.0, 0.2235], ["Ge", 0.25, 0.25, 0.2235], ["Ge", 0.0, 0.5, 0.2235], ["Ge", 0.25, 0.75, 0.2235], ["Ge", 0.5, 0.0, 0.2235], ["Ge", 0.75, 0.25, 0.2235], ["Ge", 0.5, 0.5, 0.2235], ["Ge", 0.75, 0.75, 0.2235], ["Ge", 0.125, 0.375, 0.1862], ["Ge", 0.375, 0.125, 0.1862], ["Ge", 0.125, 0.875, 0.1862], ["Ge", 0.375, 0.625, 0.1862], ["Ge", 0.625, 0.375, 0.1862], ["Ge", 0.875, 0.125, 0.1862], ["Ge", 0.625, 0.875, 0.1862], ["Ge", 0.875, 0.625, 0.1862], ["Ge", 0.0, 0.25, 0.149], ["Ge", 0.25, 0.0, 0.149], ["Ge", 0.0, 0.75, 0.149], ["Ge", 0.25, 0.5, 0.149], ["Ge", 0.5, 0.25, 0.149], ["Ge", 0.75, 0.0, 0.149], ["Ge", 0.5, 0.75, 0.149], ["Ge", 0.75, 0.5, 0.149], ["Ge", 0.125, 0.125, 0.1117], ["Ge", 0.375, 0.375, 0.1117], ["Ge", 0.125, 0.625, 0.1117], ["Ge", 0.375, 0.875, 0.1117], ["Ge", 0.625, 0.125, 0.1117], ["Ge", 0.875, 0.375, 0.1117], ["Ge", 0.625, 0.625, 0.1117], ["Ge", 0.875, 0.875, 0.1117], ["Ge", 0.002, 0.9975, 0.0737], ["Ge", 0.2501, 0.2504, 0.0737], ["Ge", 0.999, 0.5018, 0.0744], ["Ge", 0.2476, 0.7526, 0.074], ["Ge", 0.4972, 0.0018, 0.0742], ["Ge", 0.746, 0.2518, 0.0747], ["Ge", 0.4956, 0.5036, 0.0733], ["Ge", 0.7481, 0.7521, 0.0739], ["Ge", 0.1263, 0.3781, 0.0371], ["Ge", 0.3703, 0.1225, 0.0355], ["Ge", 0.127, 0.8755, 0.0343], ["Ge", 0.3702, 0.6313, 0.0355], ["Ge", 0.617, 0.3738, 0.0367], ["Ge", 0.8722, 0.1231, 0.039], ["Ge", 0.6194, 0.8752, 0.0368], ["Ge", 0.8751, 0.6293, 0.0368], ["Ge", 0.9805, 0.2648, 0.0039], ["Ge", 0.2662, 0.9846, 0.9952], ["Ge", 0.0164, 0.7327, 0.9977], ["Ge", 0.2278, 0.5215, 0.9987], ["Ge", 0.5105, 0.2305, 0.9984], ["Ge", 0.731, 0.018, 0.0019], ["Ge", 0.477, 0.7747, 0.9978], ["Ge", 0.7635, 0.4837, 0.0032], ["O", 0.377, 0.2569, 0.6394], ["O", 0.7734, 0.973, 0.9599], ["O", 0.8727, 0.8861, 0.3887], ["O", 0.2876, 0.7863, 0.4126], ["Ba", 0.0271, 0.5656, 0.6469], ["O", 0.0017, 0.659, 0.5059], ["Ba", 0.8672, 0.8092, 0.4701], ["Ba", 0.1834, 0.6553, 0.4634], ["O", 0.0724, 0.7636, 0.8531], ["O", 0.9821, 0.7316, 0.7824], ["O", 0.0782, 0.3979, 0.8971], ["O", 0.7864, 0.3075, 0.4052], ["O", 0.8379, 0.3093, 0.8037], ["O", 0.8138, 0.0244, 0.4967], ["Ba", 0.338, 0.4475, 0.8404], ["O", 0.6883, 0.9014, 0.877], ["Ba", 0.5407, 0.8011, 0.6345], ["Ba", 0.3803, 0.7805, 0.5461], ["O", 0.6478, 0.3556, 0.5846], ["O", 0.874, 0.3756, 0.9927], ["O", 0.9532, 0.8678, 0.5604], ["O", 0.9186, 0.5918, 0.5839], ["O", 0.17, 0.7007, 0.5724], ["Ba", 0.2217, 0.2675, 0.9317], ["Ba", 0.4505, 0.46, 0.6018], ["O", 0.7773, 0.0871, 0.599], ["O", 0.5097, 0.8442, 0.7864], ["Ba", 0.8693, 0.366, 0.9235], ["Ba", 0.0224, 0.8671, 0.7283], ["Ba", 0.2948, 0.7138, 0.6847], ["Hf", 0.1334, 0.6979, 0.808], ["O", 0.215, 0.2396, 0.4134], ["O", 0.4729, 0.5554, 0.6695], ["Ba", 0.4386, 0.4222, 0.4631], ["O", 0.9967, 0.2422, 0.4689], ["O", 0.5463, 0.1584, 0.738], ["Ba", 0.7236, 0.2405, 0.5257], ["O", 0.7098, 0.767, 0.6853], ["O", 0.7405, 0.7148, 0.4156], ["Ba", 0.501, 0.4979, 0.9392], ["Ba", 0.3631, 0.0531, 0.682], ["O", 0.7002, 0.6202, 0.807], ["O", 0.6971, 0.7405, 0.4983], ["O", 0.7235, 0.5199, 0.9604], ["O", 0.3802, 0.8863, 0.981], ["O", 0.5898, 0.0059, 0.6612], ["O", 0.1961, 0.4206, 0.4747], ["O", 0.3926, 0.8652, 0.7219], ["Ba", 0.3655, 0.1915, 0.7787], ["O", 0.2481, 0.9891, 0.7822], ["O", 0.9675, 0.7806, 0.9566], ["O", 0.2824, 0.4683, 0.9594], ["O", 0.0382, 0.0344, 0.4098], ["Ba", 0.7506, 0.2393, 0.7429], ["O", 0.1157, 0.6198, 0.9824], ["Ba", 0.1976, 0.4786, 0.7462], ["Hf", 0.34, 0.8471, 0.7725], ["Ba", 0.5478, 0.5983, 0.7603], ["Ba", 0.0218, 0.0749, 0.5281], ["O", 0.5357, 0.7158, 0.9599], ["O", 0.5131, 0.0101, 0.5542], ["Ba", 0.6979, 0.5613, 0.6713], ["Ba", 0.8457, 0.7626, 0.8393], ["Hf", 0.2202, 0.2351, 0.614], ["O", 0.2176, 0.0121, 0.4958], ["O", 0.8848, 0.063, 0.7116], ["Ba", 0.718, 0.9168, 0.5477], ["Hf", 0.0989, 0.3353, 0.442], ["Ba", 0.3455, 0.1345, 0.5325], ["O", 0.1319, 0.5252, 0.8108], ["O", 0.378, 0.6781, 0.4883], ["O", 0.5413, 0.5369, 0.4131], ["O", 0.1673, 0.1117, 0.6516], ["O", 0.1911, 0.1061, 0.5784], ["O", 0.0136, 0.2193, 0.9613], ["O", 0.1313, 0.6291, 0.3886], ["O", 0.7296, 0.228, 0.8897], ["O", 0.4821, 0.9749, 0.417], ["O", 0.208, 0.0385, 0.9563], ["Ba", 0.1398, 0.9157, 0.6163], ["O", 0.9884, 0.4616, 0.7062], ["Ba", 0.8733, 0.5228, 0.764], ["Ba", 0.0537, 0.3047, 0.8393], ["O", 0.299, 0.7679, 0.8215], ["Ba", 0.7465, 0.7439, 0.934], ["Ba", 0.5611, 0.139, 0.6076], ["O", 0.2848, 0.3339, 0.5714], ["Ba", 0.6996, 0.5668, 0.5433], ["O", 0.6414, 0.1281, 0.3877], ["Ba", 0.8007, 0.1047, 0.8428], ["Ba", 0.9874, 0.0087, 0.9339], ["Ba", 0.5263, 0.7573, 0.8478], ["Ba", 0.7053, 0.4529, 0.8501], ["O", 0.5077, 0.5376, 0.8739], ["Hf", 0.0085, 0.7073, 0.5557], ["O", 0.6273, 0.1287, 0.9878], ["O", 0.0899, 0.3467, 0.626], ["Ba", 0.2513, 0.0074, 0.4335], ["O", 0.001, 0.0841, 0.8681], ["O", 0.3984, 0.4409, 0.7767], ["Ba", 0.8111, 0.9635, 0.6557], ["O", 0.0772, 0.7723, 0.6717], ["Ba", 0.7626, 0.4939, 0.4393], ["Ba", 0.6059, 0.0767, 0.9193], ["Ba", 0.0557, 0.2343, 0.6947], ["Ba", 0.8409, 0.1106, 0.4375], ["Ba", 0.4563, 0.3463, 0.7015], ["O", 0.8462, 0.5983, 0.8866], ["O", 0.4648, 0.2641, 0.956], ["Ba", 0.0974, 0.4203, 0.543], ["O", 0.5409, 0.6662, 0.579], ["O", 0.3819, 0.3815, 0.3895], ["Ba", 0.5272, 0.7625, 0.4465], ["O", 0.2195, 0.72, 0.7569], ["O", 0.2518, 0.2724, 0.7258], ["O", 0.9244, 0.2878, 0.5479], ["O", 0.3368, 0.8666, 0.6411], ["O", 0.2669, 0.2233, 0.8437], ["Ba", 0.0662, 0.6178, 0.9063], ["Ba", 0.8608, 0.2896, 0.6073], ["Ba", 0.192, 0.9932, 0.848], ["O", 0.6829, 0.4546, 0.7274], ["O", 0.6376, 0.4097, 0.489], ["O", 0.0034, 0.4585, 0.4158], ["Ba", 0.6139, 0.9335, 0.7282]]}, "definitions": "The barrier for holes is the channel's valence edge less the insulator's, and that for electrons is the insulator's conduction edge less the channel's. By our own rule, the glass's valence edge passes over one filled level for every 20 anions, which in oxides usually puts it 0.2 to 0.7 eV under the highest, and with nitrogen can put it further. Its conduction edge passes over up to as many empty levels that are spread over fewer than ten atoms.", "run_times": ["r²SCAN and HSE06 on the channel's crystal in our DFT code (8 atoms): 44 s on 16 vCPUs (Intel Xeon).", "melt, quench and vibrations of the glass with PET-MAD, 6 runs (90 atoms): 1,474 to 1,768 s each on 4 vCPUs (AMD EPYC).", "r²SCAN relaxation of the glass in our DFT code, 6 runs (90 atoms): 145 to 684 s each on 16 vCPUs (AMD EPYC).", "levels of the glass in our DFT code, once with HSE06 and twice with dielectric-dependent PBE0, 6 runs (90 atoms): 370 to 619 s each on 16 vCPUs (AMD EPYC, Intel Xeon).", "melt and quench of the insulator on the channel with PET-MAD, 10 runs (213 atoms): 721 to 1,170 s each on 16 vCPUs (AMD EPYC).", "r²SCAN relaxation of the stack in our DFT code, 10 runs (213 atoms): 396 to 1,204 s each on 16 vCPUs (AMD EPYC, Intel Xeon)."]}